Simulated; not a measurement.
{"material": "amorphous Sc₀.₉Ta₀.₁O₁.₆ on InGaAs₂", "family": "amorphous insulators on silicon, germanium and other cubic channels", "design": {"channel": "InGaAs2", "host": "Sc", "guest": "Ta", "share": 0.1, "nitrogen": 0}, "what": "one periodic stack of amorphous Sc₀.₉Ta₀.₁O₁.₆ and InGaAs₂(001), with two interfaces", "formula": "Ga24In24Sc50Ta6As40O102", "method": "A stack is periodic, with two abrupt interfaces on InGaAs₂(001), and has no native oxide, interlayer, hydrogen or fixed charge. Both of the channel's faces end in Ga and In. The insulator has just enough extra anions to take the electrons of the faces' cut bonds. The channel is an unstrained, ordered cell of eight atoms, and not a random alloy. The insulator was melted and quenched between the faces by the learned potential PET-MAD, with every mass set to 25 u, under restraints that keep the channel whole, its back bonds free of anions, the anions apart and the film unpolarised. Then r²SCAN relaxed it for up to about eight steps at one k-point, with the channel's inner planes held, and lined up the two sides by the potentials at their atoms. The insulator's edges are medians over 6 cells of the glass alone, which PET-MAD quenched and r²SCAN relaxed. They are from PBE0 with 1/ε∞ of exact exchange, in one snapshot of PET-MAD's zero-point and 300 K vibrations. The channel's edges are HSE06's at r²SCAN's lattice, with the valence edge raised as spin–orbit coupling raises r²SCAN's. The code is our DFT code, but for the channel's lattice and spin–orbit shift and the glass's ε∞, which are VASP's.", "check_against_measurements": {"summary": "This method failed its check, against internal photoemission from one group on 12 channels and photoemission from seven groups on silicon. Between channels, a change in the insulator's conduction edge over the channel's valence edge was 0.68 eV off (root mean square), where 0.5 was allowed and predicting no change gives 0.70. A change of insulator was 0.69 eV off for electrons, against 0.64, and 0.87 for holes, against 0.92. Without silica, both were about twice as far off as predicting no change. Against internal photoemission, the conduction edges of insulators other than silica lay 0.5 eV too low on silicon, on average, and 0.5 eV too high on germanium. Barriers for holes were 0.7 eV too high on average, and Al₂O₃'s and HfO₂'s on silicon 0.9 to 2.3 eV too high. Nine of the alloy channels weren't compared, SiGe among them. The channel's gap, which the barrier for electrons subtracts, is unchecked, as are the density, the permittivity and the bonds.", "properties": {}}, "caveats": ["The potential feels no long-range field, and it sets where the ions near the interface end up, and so the interface's dipole. Melting eight pairs again in r²SCAN moved their mean barriers by up to 0.7 eV, and the standard errors leave that out.", "A stack has a gap if r²SCAN gives it over 0.3 eV at its one k-point. The others are averaged in, and the mean is unsound if they are the majority.", "By our own rule, a cell is partly crystallised if its cations' strongest Bragg peak is over half a perfect crystal's. Glassy ones have 0.15 to 0.4 of it, and some lie between.", "The hybrid's gaps of these glasses can miss those of real films by about 2 eV either way. Silica's is 9.9 eV against a measured 8.9 (Afanas'ev and Stesmans, 2000)."], "this_stack": {"electron_barrier_ev": 2.764, "hole_barrier_ev": 2.469, "r2scan_gap_at_one_k_point_ev": 1.488}, "mean_of_all_stacks": {"electron_barrier_ev": 2.668, "hole_barrier_ev": 2.565, "percent_with_a_gap": 100.0}, "partly_crystallised": false, "strongest_bragg_peak_of_the_cations": 0.161, "mean_atom_of_the_channel_faces": {"bonds_to_insulator_anions": 1.938, "bonds_to_insulator_cations": 0.125, "bonds_along_the_face": 0.0, "share_with_under_four_bonds": 0.062}, "largest_force_left_ev_angstrom": 0.782, "quench_ps": 13.8, "structure_from_learned_potential": {"lattice_angstrom": [[11.782, 0.0, 0.0], [0.0, 11.782, 0.0], [0.0, 0.0, 33.324]], "sites_fractional": [["Ga", 0.0101, 0.9552, 0.4468], ["In", 0.2446, 0.2753, 0.4492], ["Ga", 0.9874, 0.4593, 0.4448], ["In", 0.2934, 0.7822, 0.4386], ["Ga", 0.4866, 0.0068, 0.4409], ["In", 0.7708, 0.2462, 0.4393], ["Ga", 0.468, 0.4913, 0.4482], ["In", 0.7657, 0.7683, 0.4289], ["As", 0.1112, 0.3687, 0.3957], ["As", 0.3748, 0.1408, 0.4013], ["As", 0.1233, 0.8636, 0.3959], ["As", 0.3951, 0.6279, 0.3965], ["As", 0.6068, 0.3694, 0.4049], ["As", 0.9046, 0.1116, 0.4012], ["As", 0.609, 0.8868, 0.3956], ["As", 0.8961, 0.6162, 0.3994], ["Ga", 0.9987, 0.2444, 0.3528], ["In", 0.2508, 0.0061, 0.3546], ["Ga", 0.0006, 0.7447, 0.3528], ["In", 0.2501, 0.5039, 0.3546], ["Ga", 0.499, 0.2527, 0.3553], ["In", 0.7562, 0.0068, 0.3539], ["Ga", 0.5033, 0.752, 0.3518], ["In", 0.7448, 0.4958, 0.357], ["As", 0.1151, 0.125, 0.3094], ["As", 0.385, 0.375, 0.3094], ["As", 0.1151, 0.625, 0.3094], ["As", 0.385, 0.875, 0.3094], ["As", 0.6151, 0.125, 0.3094], ["As", 0.885, 0.375, 0.3094], ["As", 0.6151, 0.625, 0.3094], ["As", 0.885, 0.875, 0.3094], ["Ga", 0.0, 0.0, 0.2652], ["In", 0.25, 0.25, 0.2652], ["Ga", 0.0, 0.5, 0.2652], ["In", 0.25, 0.75, 0.2652], ["Ga", 0.5, 0.0, 0.2652], ["In", 0.75, 0.25, 0.2652], ["Ga", 0.5, 0.5, 0.2652], ["In", 0.75, 0.75, 0.2652], ["As", 0.1151, 0.375, 0.221], ["As", 0.385, 0.125, 0.221], ["As", 0.1151, 0.875, 0.221], ["As", 0.385, 0.625, 0.221], ["As", 0.6151, 0.375, 0.221], ["As", 0.885, 0.125, 0.221], ["As", 0.6151, 0.875, 0.221], ["As", 0.885, 0.625, 0.221], ["Ga", 0.0, 0.25, 0.1768], ["In", 0.25, 0.0, 0.1768], ["Ga", 0.0, 0.75, 0.1768], ["In", 0.25, 0.5, 0.1768], ["Ga", 0.5, 0.25, 0.1768], ["In", 0.75, 0.0, 0.1768], ["Ga", 0.5, 0.75, 0.1768], ["In", 0.75, 0.5, 0.1768], ["As", 0.1151, 0.125, 0.1326], ["As", 0.385, 0.375, 0.1326], ["As", 0.1151, 0.625, 0.1326], ["As", 0.385, 0.875, 0.1326], ["As", 0.6151, 0.125, 0.1326], ["As", 0.885, 0.375, 0.1326], ["As", 0.6151, 0.625, 0.1326], ["As", 0.885, 0.875, 0.1326], ["Ga", 0.9997, 0.0022, 0.0855], ["In", 0.2457, 0.2543, 0.0891], ["Ga", 0.0003, 0.5037, 0.0884], ["In", 0.2485, 0.7531, 0.0853], ["Ga", 0.4969, 0.0015, 0.09], ["In", 0.7538, 0.2504, 0.0866], ["Ga", 0.4993, 0.5024, 0.0887], ["In", 0.7477, 0.7548, 0.0874], ["As", 0.1166, 0.3825, 0.0439], ["As", 0.3922, 0.1382, 0.0474], ["As", 0.1344, 0.9007, 0.0382], ["As", 0.3861, 0.6211, 0.0415], ["As", 0.6285, 0.3932, 0.0449], ["As", 0.8799, 0.1264, 0.0359], ["As", 0.6143, 0.8908, 0.0448], ["As", 0.8858, 0.6266, 0.0429], ["Ga", 0.0177, 0.2486, 0.9983], ["In", 0.2645, 0.0642, 0.9896], ["Ga", 0.9829, 0.7857, 0.0108], ["In", 0.2853, 0.4607, 0.9982], ["Ga", 0.5094, 0.2714, 0.0045], ["In", 0.6952, 0.051, 0.9939], ["Ga", 0.5216, 0.7417, 0.0038], ["In", 0.7387, 0.5265, 0.9934], ["O", 0.7341, 0.0244, 0.7898], ["O", 0.7057, 0.462, 0.6272], ["O", 0.9617, 0.8153, 0.5425], ["Sc", 0.5948, 0.6753, 0.5256], ["O", 0.7638, 0.9783, 0.5389], ["O", 0.0307, 0.6186, 0.7288], ["O", 0.7354, 0.7643, 0.5626], ["Sc", 0.1622, 0.6895, 0.6985], ["O", 0.9158, 0.6644, 0.607], ["Sc", 0.5032, 0.9406, 0.9269], ["O", 0.7477, 0.5197, 0.5492], ["O", 0.0799, 0.4635, 0.4903], ["O", 0.8104, 0.031, 0.6982], ["Ta", 0.9648, 0.94, 0.698], ["Sc", 0.9833, 0.8787, 0.6044], ["Sc", 0.8043, 0.3259, 0.8101], ["O", 0.1544, 0.1954, 0.9751], ["O", 0.0909, 0.8436, 0.7137], ["Sc", 0.9282, 0.219, 0.6991], ["O", 0.8773, 0.8826, 0.4649], ["O", 0.2663, 0.369, 0.636], ["Sc", 0.8739, 0.3792, 0.9079], ["O", 0.3547, 0.4838, 0.8542], ["Sc", 0.399, 0.5063, 0.7078], ["Sc", 0.0538, 0.46, 0.7443], ["Ta", 0.8187, 0.8421, 0.5199], ["O", 0.8473, 0.2358, 0.8632], ["Ta", 0.9925, 0.5021, 0.8355], ["Sc", 0.4628, 0.191, 0.9161], ["O", 0.3406, 0.8955, 0.7425], ["O", 0.5753, 0.197, 0.6468], ["O", 0.4576, 0.5579, 0.9247], ["O", 0.9763, 0.3132, 0.9505], ["O", 0.1855, 0.3973, 0.7136], ["Sc", 0.7464, 0.6249, 0.6026], ["O", 0.0016, 0.032, 0.5729], ["O", 0.5968, 0.9709, 0.7196], ["Ta", 0.0612, 0.6108, 0.5995], ["Sc", 0.7385, 0.1487, 0.6389], ["Sc", 0.1407, 0.8013, 0.5289], ["O", 0.9407, 0.4125, 0.7882], ["O", 0.0766, 0.9785, 0.6513], ["Sc", 0.3158, 0.2488, 0.5761], ["Sc", 0.2948, 0.8206, 0.609], ["O", 0.9985, 0.0611, 0.8216], ["O", 0.5297, 0.8368, 0.8803], ["Ta", 0.3727, 0.4328, 0.9086], ["O", 0.2523, 0.4186, 0.5502], ["Sc", 0.8771, 0.6929, 0.7388], ["Sc", 0.5385, 0.3427, 0.7528], ["O", 0.3272, 0.4315, 0.4646], ["O", 0.6982, 0.8195, 0.8274], ["O", 0.51, 0.3502, 0.8881], ["Sc", 0.6762, 0.8652, 0.7682], ["O", 0.7431, 0.7151, 0.9014], ["Sc", 0.6256, 0.1569, 0.5306], ["O", 0.652, 0.7547, 0.6349], ["O", 0.755, 0.2523, 0.6923], ["O", 0.8591, 0.9853, 0.8897], ["Sc", 0.625, 0.9779, 0.8434], ["O", 0.2701, 0.8086, 0.6693], ["O", 0.0996, 0.9557, 0.4923], ["Sc", 0.4563, 0.0248, 0.7491], ["Sc", 0.0614, 0.1302, 0.6221], ["O", 0.5822, 0.1742, 0.9689], ["O", 0.4554, 0.8799, 0.6208], ["O", 0.5286, 0.0462, 0.5691], ["Sc", 0.266, 0.2445, 0.6908], ["O", 0.7224, 0.7393, 0.4883], ["Sc", 0.8045, 0.8548, 0.9252], ["Sc", 0.7948, 0.3765, 0.5201], ["Sc", 0.6489, 0.6206, 0.7327], ["O", 0.1301, 0.6233, 0.5488], ["O", 0.5598, 0.7316, 0.7696], ["O", 0.3808, 0.9132, 0.4663], ["O", 0.4138, 0.3313, 0.7051], ["O", 0.545, 0.1742, 0.7543], ["O", 0.3281, 0.1227, 0.5355], ["O", 0.0694, 0.1509, 0.8971], ["O", 0.54, 0.0651, 0.4881], ["O", 0.9275, 0.2956, 0.545], ["O", 0.6399, 0.3627, 0.803], ["Sc", 0.869, 0.1341, 0.5485], ["O", 0.363, 0.7022, 0.806], ["Sc", 0.1651, 0.079, 0.5303], ["O", 0.9537, 0.3898, 0.6941], ["O", 0.8297, 0.4633, 0.8515], ["O", 0.0381, 0.419, 0.881], ["O", 0.8835, 0.8623, 0.6549], ["O", 0.52, 0.8261, 0.5377], ["O", 0.1409, 0.5854, 0.6495], ["Sc", 0.6975, 0.1245, 0.7354], ["O", 0.7382, 0.179, 0.5797], ["O", 0.8537, 0.396, 0.463], ["O", 0.5195, 0.939, 0.7997], ["Sc", 0.4219, 0.9687, 0.5257], ["O", 0.5424, 0.0737, 0.8837], ["O", 0.3465, 0.6649, 0.6029], ["O", 0.1473, 0.2087, 0.5763], ["O", 0.842, 0.2049, 0.7634], ["O", 0.2288, 0.4532, 0.938], ["O", 0.3784, 0.0514, 0.9429], ["O", 0.4516, 0.363, 0.5868], ["O", 0.4909, 0.6582, 0.7004], ["Ta", 0.9431, 0.1069, 0.8704], ["O", 0.4352, 0.4657, 0.7763], ["Sc", 0.2316, 0.9454, 0.7014], ["O", 0.4705, 0.7946, 0.9554], ["O", 0.0473, 0.4497, 0.5976], ["Sc", 0.2983, 0.5507, 0.8006], ["Sc", 0.0869, 0.3438, 0.54], ["Sc", 0.4895, 0.0576, 0.6272], ["Sc", 0.402, 0.7431, 0.7468], ["Sc", 0.5158, 0.7539, 0.8281], ["O", 0.6286, 0.3289, 0.5292], ["O", 0.1181, 0.7814, 0.6002], ["Sc", 0.9012, 0.0432, 0.7752], ["O", 0.1064, 0.2281, 0.6689], ["O", 0.7977, 0.5823, 0.7013], ["O", 0.4118, 0.3507, 0.9709], ["O", 0.5654, 0.6044, 0.5828], ["O", 0.6343, 0.6597, 0.9775], ["Sc", 0.4639, 0.3192, 0.6466], ["O", 0.1403, 0.2214, 0.4964], ["Sc", 0.5321, 0.4516, 0.8388], ["O", 0.5116, 0.5728, 0.4911], ["O", 0.775, 0.6361, 0.7803], ["O", 0.7753, 0.1844, 0.4986], ["O", 0.6634, 0.9931, 0.6305], ["Sc", 0.4956, 0.6734, 0.6372], ["O", 0.949, 0.6502, 0.8424], ["O", 0.6715, 0.9425, 0.9457], ["O", 0.5901, 0.6075, 0.8511], ["O", 0.3175, 0.094, 0.7113], ["O", 0.9097, 0.1704, 0.6396], ["Sc", 0.5745, 0.6838, 0.9188], ["O", 0.3586, 0.1725, 0.6301], ["O", 0.6142, 0.4526, 0.7163], ["Sc", 0.2276, 0.5355, 0.5037], ["O", 0.7254, 0.7763, 0.7191], ["Sc", 0.7683, 0.6601, 0.843], ["O", 0.2601, 0.9054, 0.5524], ["Sc", 0.7083, 0.8851, 0.6746], ["Sc", 0.1429, 0.2934, 0.9217], ["Sc", 0.103, 0.4016, 0.6564], ["O", 0.4439, 0.5031, 0.649], ["Sc", 0.6081, 0.437, 0.5756], ["O", 0.9002, 0.8794, 0.7485], ["Sc", 0.6116, 0.8799, 0.5857], ["O", 0.0136, 0.0753, 0.7252], ["Sc", 0.7639, 0.4292, 0.6825], ["O", 0.3072, 0.2707, 0.9031], ["O", 0.2834, 0.6174, 0.7338], ["Sc", 0.3312, 0.4932, 0.6012], ["O", 0.13, 0.5112, 0.8018], ["O", 0.912, 0.8337, 0.968], ["O", 0.2236, 0.7048, 0.488], ["O", 0.7709, 0.457, 0.9402]]}, "structure_after_r2scan": {"lattice_angstrom": [[11.782, 0.0, 0.0], [0.0, 11.782, 0.0], [0.0, 0.0, 33.324]], "sites_fractional": [["Ga", 0.001, 0.9462, 0.4483], ["In", 0.24, 0.2671, 0.4498], ["Ga", 0.9795, 0.4466, 0.4467], ["In", 0.2832, 0.7752, 0.4393], ["Ga", 0.4804, 0.996, 0.4409], ["In", 0.766, 0.2375, 0.4407], ["Ga", 0.4671, 0.4757, 0.4526], ["In", 0.7596, 0.761, 0.4289], ["As", 0.1076, 0.3641, 0.3963], ["As", 0.3738, 0.1368, 0.4018], ["As", 0.1175, 0.8599, 0.3961], ["As", 0.3983, 0.6226, 0.4], ["As", 0.6048, 0.363, 0.4058], ["As", 0.9029, 0.108, 0.4014], ["As", 0.6062, 0.8819, 0.3953], ["As", 0.8946, 0.6114, 0.4004], ["Ga", 0.9966, 0.2419, 0.3529], ["In", 0.248, 0.0031, 0.3554], ["Ga", 0.9971, 0.7414, 0.3529], ["In", 0.2495, 0.5021, 0.3565], ["Ga", 0.4962, 0.2493, 0.3553], ["In", 0.7539, 0.0044, 0.3543], ["Ga", 0.4999, 0.7478, 0.3525], ["In", 0.7428, 0.4934, 0.3576], ["As", 0.1151, 0.125, 0.3094], ["As", 0.385, 0.375, 0.3094], ["As", 0.1151, 0.625, 0.3094], ["As", 0.385, 0.875, 0.3094], ["As", 0.6151, 0.125, 0.3094], ["As", 0.885, 0.375, 0.3094], ["As", 0.6151, 0.625, 0.3094], ["As", 0.885, 0.875, 0.3094], ["Ga", 0.0, 0.0, 0.2652], ["In", 0.25, 0.25, 0.2652], ["Ga", 0.0, 0.5, 0.2652], ["In", 0.25, 0.75, 0.2652], ["Ga", 0.5, 0.0, 0.2652], ["In", 0.75, 0.25, 0.2652], ["Ga", 0.5, 0.5, 0.2652], ["In", 0.75, 0.75, 0.2652], ["As", 0.1151, 0.375, 0.221], ["As", 0.385, 0.125, 0.221], ["As", 0.1151, 0.875, 0.221], ["As", 0.385, 0.625, 0.221], ["As", 0.6151, 0.375, 0.221], ["As", 0.885, 0.125, 0.221], ["As", 0.6151, 0.875, 0.221], ["As", 0.885, 0.625, 0.221], ["Ga", 0.0, 0.25, 0.1768], ["In", 0.25, 0.0, 0.1768], ["Ga", 0.0, 0.75, 0.1768], ["In", 0.25, 0.5, 0.1768], ["Ga", 0.5, 0.25, 0.1768], ["In", 0.75, 0.0, 0.1768], ["Ga", 0.5, 0.75, 0.1768], ["In", 0.75, 0.5, 0.1768], ["As", 0.1151, 0.125, 0.1326], ["As", 0.385, 0.375, 0.1326], ["As", 0.1151, 0.625, 0.1326], ["As", 0.385, 0.875, 0.1326], ["As", 0.6151, 0.125, 0.1326], ["As", 0.885, 0.375, 0.1326], ["As", 0.6151, 0.625, 0.1326], ["As", 0.885, 0.875, 0.1326], ["Ga", 0.0004, 0.0009, 0.0856], ["In", 0.2467, 0.2528, 0.0887], ["Ga", 0.0024, 0.5002, 0.0888], ["In", 0.2512, 0.7504, 0.0857], ["Ga", 0.4982, 0.9999, 0.0898], ["In", 0.7564, 0.2471, 0.0865], ["Ga", 0.5005, 0.5003, 0.0886], ["In", 0.7493, 0.7524, 0.0874], ["As", 0.1147, 0.3782, 0.043], ["As", 0.3923, 0.134, 0.0474], ["As", 0.1363, 0.8971, 0.0389], ["As", 0.3856, 0.6162, 0.0416], ["As", 0.6288, 0.3885, 0.0454], ["As", 0.8797, 0.1199, 0.036], ["As", 0.6132, 0.8849, 0.0448], ["As", 0.8859, 0.6192, 0.0439], ["Ga", 0.0196, 0.2385, 0.9978], ["In", 0.2646, 0.0545, 0.99], ["Ga", 0.9831, 0.7797, 0.0142], ["In", 0.2844, 0.4548, 0.9982], ["Ga", 0.5104, 0.265, 0.0052], ["In", 0.6947, 0.0421, 0.9941], ["Ga", 0.5235, 0.7333, 0.0037], ["In", 0.7404, 0.518, 0.9934], ["O", 0.7285, 0.008, 0.7899], ["O", 0.6825, 0.4405, 0.6344], ["O", 0.9495, 0.8017, 0.5439], ["Sc", 0.5819, 0.6748, 0.5269], ["O", 0.7565, 0.9634, 0.5395], ["O", 0.024, 0.6028, 0.7297], ["O", 0.7202, 0.7461, 0.562], ["Sc", 0.1543, 0.6743, 0.6984], ["O", 0.8994, 0.6336, 0.6066], ["Sc", 0.503, 0.9277, 0.9269], ["O", 0.7357, 0.4859, 0.553], ["O", 0.0763, 0.4474, 0.4904], ["O", 0.8108, 0.0118, 0.7017], ["Ta", 0.9644, 0.9233, 0.6989], ["Sc", 0.9804, 0.8702, 0.6054], ["Sc", 0.8023, 0.3096, 0.809], ["O", 0.1568, 0.1871, 0.9752], ["O", 0.0919, 0.8289, 0.7136], ["Sc", 0.9284, 0.1977, 0.6996], ["O", 0.8692, 0.87, 0.466], ["O", 0.2558, 0.3475, 0.6315], ["Sc", 0.8738, 0.3647, 0.9072], ["O", 0.3705, 0.4609, 0.8538], ["Sc", 0.3559, 0.4788, 0.7084], ["Sc", 0.0557, 0.447, 0.7443], ["Ta", 0.8078, 0.8256, 0.5209], ["O", 0.8511, 0.22, 0.8624], ["Ta", 0.9895, 0.4864, 0.8351], ["Sc", 0.4669, 0.1771, 0.9172], ["O", 0.3366, 0.8798, 0.7432], ["O", 0.5673, 0.1909, 0.6434], ["O", 0.4616, 0.5471, 0.9248], ["O", 0.9774, 0.296, 0.9492], ["O", 0.1933, 0.4071, 0.7096], ["Sc", 0.7261, 0.5952, 0.6033], ["O", 0.0039, 0.0179, 0.5733], ["O", 0.5955, 0.9547, 0.7196], ["Ta", 0.0481, 0.5935, 0.5987], ["Sc", 0.7322, 0.1392, 0.637], ["Sc", 0.1295, 0.7897, 0.5291], ["O", 0.9385, 0.3976, 0.7877], ["O", 0.0756, 0.9625, 0.6514], ["Sc", 0.3159, 0.2387, 0.5782], ["Sc", 0.2852, 0.8077, 0.6076], ["O", 0.9922, 0.0369, 0.8223], ["O", 0.5311, 0.8246, 0.8804], ["Ta", 0.3781, 0.4198, 0.9103], ["O", 0.2519, 0.4099, 0.5497], ["Sc", 0.871, 0.6767, 0.7403], ["Sc", 0.5283, 0.3288, 0.7514], ["O", 0.3224, 0.424, 0.4648], ["O", 0.697, 0.8068, 0.8276], ["O", 0.5207, 0.336, 0.8936], ["Sc", 0.6694, 0.8483, 0.7681], ["O", 0.7474, 0.708, 0.9024], ["Sc", 0.6262, 0.1306, 0.5304], ["O", 0.6416, 0.7411, 0.6361], ["O", 0.7541, 0.233, 0.6914], ["O", 0.8734, 0.978, 0.8964], ["Sc", 0.6187, 0.9625, 0.8423], ["O", 0.2695, 0.786, 0.6685], ["O", 0.0902, 0.9425, 0.4933], ["Sc", 0.4543, 0.0086, 0.7472], ["Sc", 0.0647, 0.1165, 0.623], ["O", 0.5832, 0.1671, 0.97], ["O", 0.4479, 0.865, 0.6222], ["O", 0.5243, 0.0306, 0.5702], ["Sc", 0.2894, 0.2171, 0.6765], ["O", 0.7091, 0.7268, 0.4874], ["Sc", 0.8068, 0.8464, 0.9279], ["Sc", 0.79, 0.3477, 0.5234], ["Sc", 0.64, 0.6042, 0.7311], ["O", 0.1111, 0.6108, 0.547], ["O", 0.5574, 0.7117, 0.771], ["O", 0.3714, 0.9069, 0.4661], ["O", 0.42, 0.3167, 0.6989], ["O", 0.5405, 0.1595, 0.7539], ["O", 0.3262, 0.1145, 0.5348], ["O", 0.0821, 0.1429, 0.8933], ["O", 0.5372, 0.0465, 0.4883], ["O", 0.9299, 0.2733, 0.5446], ["O", 0.6347, 0.3496, 0.8029], ["Sc", 0.8717, 0.1143, 0.5478], ["O", 0.363, 0.6823, 0.8082], ["Sc", 0.1637, 0.0671, 0.5311], ["O", 0.9564, 0.37, 0.6965], ["O", 0.827, 0.4451, 0.8513], ["O", 0.0371, 0.4068, 0.8813], ["O", 0.881, 0.849, 0.6552], ["O", 0.5059, 0.8165, 0.5391], ["O", 0.1314, 0.5707, 0.6483], ["Sc", 0.6946, 0.1089, 0.7356], ["O", 0.741, 0.1668, 0.5778], ["O", 0.8475, 0.3844, 0.4662], ["O", 0.5146, 0.9198, 0.7992], ["Sc", 0.4131, 0.9613, 0.5261], ["O", 0.5432, 0.0606, 0.8844], ["O", 0.3369, 0.6541, 0.6002], ["O", 0.1458, 0.1961, 0.5756], ["O", 0.8392, 0.1879, 0.7636], ["O", 0.2322, 0.4448, 0.9374], ["O", 0.381, 0.0399, 0.9444], ["O", 0.454, 0.3579, 0.5908], ["O", 0.4863, 0.648, 0.7017], ["Ta", 0.9501, 0.094, 0.871], ["O", 0.4154, 0.4493, 0.7684], ["Sc", 0.2361, 0.9256, 0.6993], ["O", 0.4713, 0.7824, 0.9553], ["O", 0.0431, 0.4317, 0.5969], ["Sc", 0.2987, 0.5322, 0.8021], ["Sc", 0.0867, 0.3289, 0.5404], ["Sc", 0.4812, 0.0486, 0.6293], ["Sc", 0.3975, 0.7254, 0.7477], ["Sc", 0.513, 0.7367, 0.8288], ["O", 0.6183, 0.3011, 0.5226], ["O", 0.1081, 0.7647, 0.5999], ["Sc", 0.8961, 0.023, 0.7755], ["O", 0.1123, 0.2115, 0.6707], ["O", 0.7945, 0.5677, 0.7021], ["O", 0.4124, 0.3472, 0.9727], ["O", 0.5561, 0.5947, 0.5823], ["O", 0.6376, 0.6521, 0.9782], ["Sc", 0.532, 0.3584, 0.6504], ["O", 0.1378, 0.2075, 0.4958], ["Sc", 0.5491, 0.4344, 0.8453], ["O", 0.5144, 0.5293, 0.5021], ["O", 0.7685, 0.6193, 0.7813], ["O", 0.7778, 0.1635, 0.4979], ["O", 0.6585, 0.9816, 0.632], ["Sc", 0.4798, 0.6721, 0.6403], ["O", 0.9478, 0.6348, 0.8417], ["O", 0.6703, 0.9325, 0.9463], ["O", 0.5953, 0.596, 0.8543], ["O", 0.3386, 0.067, 0.7019], ["O", 0.9093, 0.1498, 0.6404], ["Sc", 0.579, 0.6743, 0.9187], ["O", 0.3329, 0.1322, 0.6246], ["O", 0.6195, 0.4271, 0.715], ["Sc", 0.2188, 0.5261, 0.5049], ["O", 0.7205, 0.7595, 0.7197], ["Sc", 0.7686, 0.6516, 0.8431], ["O", 0.2503, 0.8961, 0.5522], ["Sc", 0.706, 0.8688, 0.675], ["Sc", 0.1451, 0.2821, 0.9211], ["Sc", 0.1023, 0.3849, 0.656], ["O", 0.4251, 0.5025, 0.6518], ["Sc", 0.5693, 0.434, 0.5545], ["O", 0.9009, 0.8592, 0.7491], ["Sc", 0.6007, 0.8675, 0.5882], ["O", 0.0123, 0.0578, 0.7265], ["Sc", 0.7728, 0.4124, 0.6854], ["O", 0.3127, 0.2594, 0.9044], ["O", 0.27, 0.6114, 0.7367], ["Sc", 0.3265, 0.4811, 0.6029], ["O", 0.1295, 0.4914, 0.8026], ["O", 0.9046, 0.8316, 0.9739], ["O", 0.2191, 0.6956, 0.4892], ["O", 0.7764, 0.4459, 0.9409]]}, "definitions": "The barrier for holes is the channel's valence edge less the insulator's, and that for electrons is the insulator's conduction edge less the channel's. By our own rule, the glass's valence edge passes over one filled level for every 20 anions, which in oxides usually puts it 0.2 to 0.7 eV under the highest, and with nitrogen can put it further. Its conduction edge passes over up to as many empty levels that are spread over fewer than ten atoms.", "run_times": ["r²SCAN and HSE06 on the channel's crystal in our DFT code (8 atoms): 279 s on 16 vCPUs (AMD EPYC).", "melt, quench and vibrations of the glass with PET-MAD, 6 runs (104 atoms): 927 to 2,133 s each on 4 vCPUs (AMD EPYC, Intel Xeon).", "r²SCAN relaxation of the glass in our DFT code, 6 runs (104 atoms): 109 to 692 s each on 16 vCPUs (AMD EPYC, Intel Xeon).", "levels of the glass in our DFT code, once with HSE06 and twice with dielectric-dependent PBE0, 6 runs (104 atoms): 247 to 506 s each on 16 vCPUs (AMD EPYC, Intel Xeon).", "melt and quench of the insulator on the channel with PET-MAD, 10 runs (246 atoms): 811 to 1,333 s each on 16 vCPUs (AMD EPYC, Intel Xeon).", "r²SCAN relaxation of the stack in our DFT code, 10 runs (246 atoms): 301 to 502 s each on 16 vCPUs (AMD EPYC)."]}